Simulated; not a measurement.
{"formula": "Ba2BiTaO6", "space_group": "Fm-3m", "property": "Seebeck coefficient against doping and temperature", "of": {"carriers": "holes"}, "method": {"name": "Boltzmann equation at a constant relaxation time, on r²SCAN's bands with spin–orbit coupling", "program": "The DFT code and BoltzTraP2 26.3.1", "known_error": "In our only tests with gaps over 1 eV in r²SCAN, on three oxides and TiCoSb, whose gaps reach 2.2 eV, it fell short of all 14 measured coefficients, typically by a third."}, "notes": ["BoltzTraP2 interpolated the bands from 58 k-points that symmetry leaves distinct, and misses further points near the edges by about 1 meV.", "Each mass is that of one parabolic band with as many holes and the same conductivity or Seebeck coefficient.", "While one sign of carrier conducts, the coefficient depends on how the relaxation time changes with energy, and not on its length. The second set of values has scattering in proportion to the density of states, which in doped crystals missed measurements by more, nearly always falling short, and sometimes had the wrong sign.", "Doping only moves the Fermi level in the static crystal's bands, which is crude at 10²¹ per cm³. Phonon drag and polarons are left out, and whether the crystal can be so doped or so heated isn't calculated.", "The remaining notes are on the crystal's structure and ground state.", "A real form can lie above another if it is made at high pressure or temperature. DFT can also misrank two forms, as r²SCAN puts rutile above anatase, and hcp Co above bcc.", "With spin–orbit coupling a gap in r²SCAN is usually too narrow, so it needn't be nearer the real one than the gap without."], "caution": "Some of these results are doubtful; see the notes after them.", "values": {"net_doping_per_cm3": [1e+18, 1e+19, 1e+20, 1e+21], "seebeck_coefficient_microvolt_per_K": {"300 K": [481, 286, 116, 37], "600 K": [577, 380, 195, 74], "900 K": [640, 442, 252, 106]}, "seebeck_coefficient_with_scattering_by_density_of_states_microvolt_per_K": {"300 K": [426, 234, 76, 3], "600 K": [516, 320, 136, 17], "900 K": [570, 372, 182, 40]}, "conductivity_over_relaxation_time_1e18_per_ohm_m_s": {"300 K": [0.076, 0.75, 7.1, 52], "600 K": [0.069, 0.68, 6.6, 51], "900 K": [0.062, 0.62, 6.0, 49]}, "fermi_level_below_the_valence_band_top_eV": {"300 K": [-0.08, -0.02, 0.07, 0.31], "600 K": [-0.22, -0.1, 0.04, 0.3], "900 K": [-0.38, -0.2, -0.01, 0.28]}, "conductivity_mass_in_electron_masses": {"300 K": [0.37, 0.38, 0.4, 0.54], "600 K": [0.41, 0.41, 0.43, 0.55], "900 K": [0.45, 0.45, 0.47, 0.58]}, "seebeck_mass_in_electron_masses": {"300 K": [0.91, 0.91, 0.94, 1.2], "600 K": [0.96, 0.96, 0.99, 1.3], "900 K": [1.0, 1.0, 1.1, 1.3]}, "highest_power_factor_over_relaxation_time_1e10_W_per_m_K2_s": {"300 K": 9.7, "600 K": 28, "900 K": 55}, "doping_at_that_power_factor_per_cm3": {"300 K": 7e+19, "600 K": 1e+21, "900 K": 8e+20}, "seebeck_coefficient_at_that_power_factor_microvolt_per_K": {"300 K": 135, "600 K": 74, "900 K": 115}, "with_a_coefficient_of_at_least_100_microvolt_per_K": {"highest_power_factor_over_relaxation_time_1e10_W_per_m_K2_s": {"600 K": 28}, "doping_at_that_power_factor_per_cm3": {"600 K": 3e+20}, "seebeck_coefficient_at_that_power_factor_microvolt_per_K": {"600 K": 116}}, "gap_of_these_bands_eV": 2.31}, "structure": {"cell": {"a": 8.605}, "sites": [["Ba", "8c", 0.25, 0.25, 0.25], ["Bi", "4a", 0, 0, 0], ["Ta", "4b", 0.5, 0.5, 0.5], ["O", "24e", 0.2692, 0, 0]], "relaxed_in": "r²SCAN", "starting_structure": "a calculated one from the Materials Project"}, "ground_state": {"method": "r²SCAN", "program": "dft", "energy_above_hull_meV_per_atom": 25, "magnetic_order": "none"}, "notes_on_the_results": {"notes": ["The bands have a gap of 2.31 eV, against a gap of 3.00 eV without spin–orbit coupling.", "Within 0.3 eV of their top, the valence bands have maxima at L (4 valleys). Valleys with a barrier of under 15 meV between them count as one.", "The highest power factor is sought among the dopings of 10¹⁷ to 10²¹ per cm³ that give the coefficient the carriers' own sign, and leave the Fermi level within 0.5 eV of the gap. At 600 K it is still rising at one of those limits. At 600 K its coefficient is under 100 μV/K in size, so the carriers' own conduction of heat would leave a poor thermoelectric.", "The remaining notes are on the crystal's structure and ground state.", "Another structure of this formula, one from the Materials Project in space group C2/m, lies 15 meV per atom below the crystal.", "Without spin–orbit coupling, a wide gap in r²SCAN of an oxide of Bi is typically within about 10% of the measured edge of absorption."]}, "run_times": {"this_property": ["r²SCAN+SOC single point with band energies (10 atoms, 4×4×4 k-mesh, bands at 16 k-points): 16 s on 4 vCPUs (AMD EPYC).", "r²SCAN+SOC single point with band energies, 2 runs (10 atoms, 4×4×4 k-mesh): 7 s (bands at 22 k-points) and 11 s (bands at 40 k-points) on 16 vCPUs (AMD EPYC).", "BoltzTraP2, band interpolation and Boltzmann transport (10 atoms, 6 bands, 58 irreducible k-points): 5 s on 4 vCPUs (AMD EPYC).", "BoltzTraP2, band interpolation and search for valleys (10 atoms, 6 bands, 58 irreducible k-points): 3 s on 4 vCPUs (AMD EPYC).", "Together these used 6.4 vCPU-minutes."]}}